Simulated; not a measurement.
{"material": "P6₃/mmc Cd(0001) on Pm-3m LuMg(111)", "family": "joints between two conductors", "design": {"substrate": "LuMg", "film": "Cd", "fit": 1}, "method": "One abrupt interface between two stoichiometric slabs in vacuum, at 0 K, with the film strained to the substrate. Indices are on the axes of each space group's standard setting. Each crystal was relaxed beforehand in r²SCAN+rVV10 in VASP. The learned potential PET-MAD ranked its faces and endings, and with D3 chose the arrangement, and but for magnetic metals and some other magnets set the film's thinning and inner displacements and each slab's far face, which DFT holds as they are. r²SCAN+rVV10 in our DFT code (PAW, 480 eV, dipole correction) relaxed up to 6 Å on each side of the interface, and the same atoms of each slab alone, for up to three pairs of endings. The values are those of the pair with the highest work of separation less the cost of its two cuts, which is the potential's less what the bare slabs gain in DFT.", "check_against_measurements": {"summary": "The works were compared with published values for 30 pairs. The 6 pairs of solid elements, whose values rest on estimated surface energies, were 0.27 J/m² off (root mean square), but the 24 of a metal on a carbide, nitride or boride, mostly measured as liquid drops and then raised by 28% (the median by which the solid metals' calculated surface energies exceed their liquids' measured surface tensions), were 1.3 J/m² too high on average, and their differences hardly beat predicting none (1.15 against 1.26 J/m²). The work functions of 41 faces, nearly all of elements, were 0.31 eV off, and 0.11 eV too low on average. Works between other compounds, and the distance, are unchecked. About a fifth of the library was added after this comparison: most of its magnets, ordered alloys and semimetals, every crystal of over 24 atoms, and those with Pr, Nd or a noble gas.", "properties": {"work of separation": {"bar": "missed, with an error in a change of 1.18 J/m², against a bar of 0.45 and 1.44 for predicting no change", "least_change_taken_as_resolved": "1.45 J/m²"}, "contact potential": {"bar": "missed, with an error in a change of 0.41 eV, against a bar of 0.30 and 0.82 for predicting no change", "least_change_taken_as_resolved": "0.45 eV"}}}, "known_limit": "Where our DFT code holds a lanthanide's 4f shell in the core, it uses pslibrary's PAW files with an added f projector. That projector was set by agreement with VASP, so a repeat in VASP isn't wholly independent.", "warnings": ["The 4f electrons of Lu are held in the core, as for a trivalent atom, by pslibrary's PAW files with an added f projector that was set by agreement with VASP.", "Nothing tests how far the two crystals would react in time, or whether this interface could be grown. Other faces, endings or oxygen contents can give very different values."], "caution": "Some of these results are doubtful; see the notes after them.", "substrate": {"formula": "LuMg", "space_group": "Pm-3m", "lattice_lengths_A": [3.71, 3.71, 3.71], "face": "(111)", "cells_in_the_ending": 1, "outer_planes_before_relaxing": "Lu, Mg at 1.1 Å, Lu at 2.1 Å", "on_the_relaxed_bare_face": "each element's outermost atom lies at a depth of 0.0 Å for Lu and 0.9 Å for Mg", "bare_work_function_eV": 2.97}, "film": {"formula": "Cd", "space_group": "P6_3/mmc", "lattice_lengths_A": [2.981, 2.981, 5.549], "face": "(0001)", "cells_in_the_ending": 1, "outer_planes_before_relaxing": "Cd, Cd at 2.8 Å", "note": "The lattice lengths are the unstrained crystal's, and the bare levels the strained film's.", "bare_work_function_eV": 3.93}, "fit": "3 cells of Cd(0001) on 1 of LuMg(111), with [01-10] along [10-1], in 23.8 Å² and 27 atoms; the film is strained by +1.6% and +1.6% in the plane and −3.7% along its normal", "values": {"work_of_separation_J_per_m2": 2.08, "shortest_distance_across_A": 2.92, "contact_potential_eV": 0.96}, "standard_errors": {}, "definitions": {"work_of_separation_J_per_m2": "The energy to part the interface into two relaxed slabs, with the film still strained.", "shortest_distance_across_A": "The shortest distance between an atom of the substrate and one of the film.", "contact_potential_eV": "The film's work function less the substrate's, on the bare faces that join."}, "search": ["the learned potential PET-MAD, with D3's dispersion, relaxed 32 placings of 2 pairs of endings, and has a work of separation of 2.12 J/m² for this one", "LuMg ends, before relaxing and in one cell of its face, in Lu, Mg at 1.1 Å, Lu at 2.1 Å", "Cd ends, before relaxing and in one cell of its face, in Cd, Cd at 2.8 Å"], "other_endings": ["in the same DFT with LuMg ending in Mg, Lu at 1.1 Å, Mg at 2.1 Å, which ranks 0.37 J/m² behind: contact potential +0.30 eV and work of separation 1.72 J/m², with a bare work function of 3.63 eV for LuMg and Cd–Mg nearest across (its joined cell's furthest atom, of Cd, moved 1.78 Å; less sure, for a rearranged joined cell and the start of a reaction or of mixing)"], "bonding": "shortest distance across 2.92 Å (Cd–Lu, the film's atom first); contacts within 1.17 times their covalent radii and 0.7 Å of both atoms' shortest: Cd–Lu 33.6 per nm² at 2.92–3.60 Å, Cd–Mg 4.2 per nm² at 2.95 Å", "structure": {"cell_A": [[5.246, 0.0, 0.0], [-2.623, 4.543, 0.0], [0.0, 0.0, 38.4]], "symbols": "Mg Lu Mg Lu Mg Lu Mg Lu Mg Lu Mg Lu Cd Cd Cd Cd Cd Cd Cd Cd Cd Cd Cd Cd Cd Cd Cd", "substrate_atoms": 12, "positions_from_the_learned_potential_A": [[0.0, 3.03, 6.89], [2.62, 1.51, 8.01], [2.62, 4.54, 8.66], [-0.0, 3.03, 9.89], [2.63, 1.51, 11.07], [0.0, 0.0, 12.02], [0.0, 3.03, 13.09], [2.62, 1.51, 14.18], [2.61, 4.54, 15.23], [-0.01, 3.03, 16.27], [2.62, 1.52, 17.29], [2.61, 4.54, 18.36], [2.81, 4.15, 31.51], [3.69, 2.63, 28.78], [2.81, 4.14, 26.15], [-1.42, 2.55, 22.83], [5.15, 0.14, 21.28], [2.81, 1.12, 31.51], [1.06, 4.14, 28.78], [2.81, 1.11, 26.15], [1.01, 4.11, 23.64], [2.53, 1.48, 20.21], [0.19, 2.63, 31.51], [1.06, 1.12, 28.78], [0.19, 2.63, 26.15], [1.18, 1.18, 23.62], [-0.02, 3.02, 19.45]], "relaxed_positions_A": [[0.0, 3.03, 6.89], [2.62, 1.51, 8.01], [2.62, 4.54, 8.66], [-0.0, 3.03, 9.89], [2.63, 1.51, 11.07], [0.0, 0.0, 12.02], [0.0, 3.03, 13.09], [2.62, 1.51, 14.21], [2.62, 4.54, 15.23], [-0.0, 3.02, 16.28], [2.63, 1.51, 17.32], [2.64, 4.53, 18.38], [2.79, 4.19, 31.6], [3.67, 2.68, 28.86], [2.79, 4.19, 26.24], [-1.44, 2.56, 22.95], [5.16, 0.1, 21.3], [2.79, 1.16, 31.6], [1.05, 4.19, 28.86], [2.79, 1.16, 26.24], [1.0, 4.13, 23.71], [2.59, 1.48, 20.27], [0.17, 2.68, 31.6], [1.05, 1.16, 28.86], [0.17, 2.67, 26.24], [1.16, 1.2, 23.68], [-0.0, 3.01, 19.44]], "largest_force_eV_per_A": 0.024}, "notes_on_the_results": {"warnings": ["The joined cell has rearranged, moving an atom of Cd in Cd by 1.5 Å, and another search could end elsewhere.", "In the joined cell, through much of the slab of Cd, some distances between neighbours have changed by about 0.5 Å beyond any strain, so it may no longer have the structure that is named."]}, "run_times": ["structure search with the learned potential PET-MAD and D3 (27 atoms): 56 s on 16 vCPUs (AMD EPYC).", "r²SCAN+rVV10 relaxation of a slab in our DFT code, 4 runs (12 to 27 atoms): 39 to 235 s each on 16 vCPUs (Intel Xeon).", "r²SCAN+rVV10 single point of a slab in our DFT code, 4 runs (12 to 27 atoms): 37 to 218 s each on 16 vCPUs (Intel Xeon).", "r²SCAN+rVV10 relaxation of a slab in our DFT code (15 atoms): 25 s on 16 vCPUs (Intel Xeon).", "r²SCAN+rVV10 single point of a slab in our DFT code (15 atoms): 35 s on 16 vCPUs (Intel Xeon)."]}